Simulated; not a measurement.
{"formula": "C6H3FeN2O5", "space_group": "C2/c", "property": "magnetocrystalline anisotropy and orbital moments", "method": {"name": "r²SCAN with spin–orbit coupling, in the projected form, by second variation, without the spins' canting", "program": "dft", "known_error": "On insulators with first-row d³ or high-spin d⁵ ions in our tests, it missed the measured anisotropy by up to 0.35 meV per magnetic atom. On eight of those in the DFT code, second variation missed by up to 0.13 meV, which was half of that crystal's measured value, and gave the wrong sign for one with a tiny anisotropy. r²SCAN has no unique form for spins that can tilt. On 60 random magnets with small cells, in the DFT code but with older PAW data and coarser k-meshes, the spin–orbit part in its multicollinear form, which we trust less, differed from the projected form's by a median of 21%, and had the other sign for 6."}, "notes": ["The anisotropy is for 0 K, and includes the dipolar energy. We haven't tested the orbital moments against measurements.", "The remaining notes are on the crystal's structure and ground state.", "Without a U, the gap in r²SCAN+rVV10 of a compound with moments on an open d shell can be several times too narrow.", "r²SCAN+rVV10 can choose the wrong magnetic order, or give one to a crystal that really has none."], "caution": "Some of these results are doubtful; see the notes after them.", "values": {"anisotropy_constant_MJ_per_m3": 0.022, "anisotropy_energy_meV_per_magnetic_atom": 0.023, "easy_axis": "[1 0 0.27]", "hard_axis": "b", "direction_is_clear_of_the_known_error": false, "orbital_moments_μB": {"spins along [1 0 0.27]": {"Fe1": 0.018, "Fe2": 0.015}, "spins along [3 0 −2]": {"Fe1": 0.013, "Fe2": 0.016}}}, "structure": {"cell": {"a": 7.868, "b": 9.233, "c": 18.781, "beta": 91.4}, "sites": [["Fe", "4c", 0.25, 0.25, 0], ["Fe", "4e", 0, 0.0241, 0.25], ["C", "8f", 0.0163, 0.2464, 0.8769], ["C", "8f", 0.0266, 0.4786, 0.8966], ["C", "8f", 0.0543, 0.0935, 0.8964], ["C", "8f", 0.0622, 0.3743, 0.4282], ["C", "8f", 0.0933, 0.3112, 0.6726], ["C", "8f", 0.2085, 0.252, 0.7275], ["O", "8f", 0.0185, 0.0092, 0.3537], ["O", "8f", 0.0833, 0.2926, 0.0685], ["O", "8f", 0.1228, 0.0728, 0.9562], ["O", "8f", 0.1803, 0.1684, 0.2436], ["O", "8f", 0.1942, 0.1211, 0.7464], ["N", "8f", 0.0889, 0.3517, 0.9187], ["N", "8f", 0.0836, 0.4571, 0.6584], ["H", "8f", 0.1271, 0.3931, 0.48], ["H", "8f", 0.1563, 0.3198, 0.3948], ["H", "8f", 0.1515, 0.5358, 0.685]], "relaxed_in": "r²SCAN+rVV10", "starting_structure": "a measured one from the Crystallography Open Database"}, "ground_state": {"method": "r²SCAN+rVV10", "program": "dft", "energy_above_hull_meV_per_atom": 195, "magnetic_order": "antiferromagnetic"}, "notes_on_the_results": {"notes": ["In the calculated order, spins are parallel out to 5.54 Å, and opposed in all of the Fe1–Fe2 pairs at 5.64 Å and in all of the Fe1–Fe1 pairs at 6.07 Å. An element's sites are numbered as they come in the structure. The real crystal's pattern can be another.", "Spin–orbit coupling is added to the collinear state by second variation. In r²SCAN the spin moments within atomic spheres are Fe1 ±3.80, Fe2 ±3.91, O1 ±0.08, O2 ±0.15, O3 ±0.04, O4 ±0.06, O5 ±0.04, N1 ±0.04 μB. Without spin–orbit coupling, and on a rough k-mesh, the gap is about 0.5 eV.", "The easiest direction comes out as [1 0 0.27]. Spins along [3 0 −2] cost 0.0229 meV per magnetic atom more, and along b, the hardest, 0.0465. The barrier between the first two is K = 0.0215 MJ/m³. K is less than semilocal functionals usually miss by in an insulator, so which direction is easier isn't settled.", "In meV per magnetic atom, the energy along [3 0 −2] less that along [1 0 0.27] is made of +0.054 from spin–orbit coupling in second variation and −0.031 from the dipolar fields between the atoms (without a sample's shape). Half the change in each element's spin–orbit energy is Fe +0.029, C +0.000, O +0.023, N −0.001, H +0.000. That splits what two elements cause together equally between them, and would add up to the first part if second order were exact.", "Orbital moments are means over a site's atoms, projected on orthogonalised (Löwdin) atomic orbitals, in second variation, and positive where parallel to the atom's spin.", "The dipolar part is summed over the spin density of the run without spin–orbit coupling. It leaves out each atom's field on itself, taking an atom to be all the points that lie nearest to it. With touching spheres as the atoms, it would be −0.025 meV per magnetic atom, in place of −0.031.", "In its projected form, r²SCAN sees the spin density only along the direction that is being tested, so a tilt of the spins away from that direction has no exchange field. Symmetry lets the spins cant when they lie along some of these directions. The projected form leaves out the energy of that canting, which can exceed the whole anisotropy, and reverse its sign. Second variation in the multicollinear form, which includes canting but can also give an ion a false anisotropy, above all one of spin ½, would make the whole energy along [3 0 −2] less that along [1 0 0.27] −0.0005 meV per magnetic atom, in place of +0.0229, and [102] the easiest direction.", "The finest k-mesh has 144 points, with a smearing of 0.05 eV. The directions are compared by their free energies at that smearing. The PAW data and the cutoff, of 594 eV, are the defaults of the DFT code.", "The remaining notes are on the crystal's structure and ground state.", "Its volume ends 7% smaller and its cell's a ends 7% shorter than in the measured structure from which it began.", "An atom of Fe has a shortest bond of 1.90 Å, against 2.07 in the starting structure."]}, "run_times": {"this_property": ["r²SCAN single point (136 atoms, 18 k-points, spin-polarised): 81 s on 16 vCPUs (Intel Xeon).", "NumPy and SciPy, dipolar sum over the spin density: 2.0 min on 16 vCPUs (Intel Xeon).", "r²SCAN single point with force-theorem magnetic anisotropy, continued from the converged state, 3 runs (136 atoms, 18 k-points, spin-polarised): from 7.3 min to 39 min (144-point k-mesh for the non-self-consistent bands) on 16 vCPUs (Intel Xeon), summing to 71 min.", "Together these used 20 vCPU-hours."]}}